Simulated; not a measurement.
{"formula": "Pt9Al2Sb", "space_group": "P4/mmm", "property": "orbital make-up of the electronic states", "method": {"name": "r²SCAN, with Löwdin's projections of the states", "program": "our DFT code", "known_error": "In our tests on 61 crystals, our DFT code and VASP agreed within 0.05 eV on a centre and 1 point on a share nine times in ten, but another choice of orbitals often changes a share by 10 to 60% of itself, and typically moves a centre by 0.1 eV, or by 0.3 for an early metal's d and 0.7 for a metal's p."}, "notes": ["Our DFT code projects the states on free atoms' orbitals, made orthogonal by Löwdin's method, and our own script averages over energy, so counts and shares are approximate.", "A shell's centre is the mean energy of the middle 80% of its filled states, over all its element's atoms, and its marks are the means around their 10% and 90% points. Its count includes its share of the bonds, so a formally empty shell has one too.", "Energies are from the Fermi level, and states are counted down to −12 eV, or −17 for Al 3p, Sb 5s and Sb 5p. A shell may have gaps between its marks, so its centre is a mean and needn't be a level. Weight in a distant band can pull a mark far out, and the centre too.", "Densities of states are of both spins, and are converged to about 5%, except beside narrow peaks and in dips. Those at the Fermi level are averaged over about 0.1 eV, so beside a steep edge they take in its tail.", "The rest of the states lies in shells that aren't named, such as most elements' outer s, or in no orbital, as between the atoms. Most metals' empty p shells aren't projected on, so their neighbours' counts and shares take in part of that weight.", "These states are calculated without spin–orbit coupling, which would split Pt 5d and Sb 5p."], "structure": {"cell": {"a": 3.939, "c": 11.865}, "sites": [["Pt", "1a", 0, 0, 0], ["Pt", "2e", 0, 0.5, 0.5], ["Pt", "2g", 0, 0, 0.3379], ["Pt", "4i", 0, 0.5, 0.1774], ["Al", "2h", 0.5, 0.5, 0.3426], ["Sb", "1c", 0.5, 0.5, 0]], "relaxed_in": "r²SCAN", "starting_structure": "a calculated one from the Alexandria database"}, "values": {"filled_shells": {"Pt 5d": {"electrons_per_atom": 9.0, "centre_eV": -3.68, "lower_mark_eV": -6.3, "upper_mark_eV": -1.3}, "Al 3p": {"electrons_per_atom": 2.1, "centre_eV": -5.22, "lower_mark_eV": -8.1, "upper_mark_eV": -2.0}, "Sb 5s": {"electrons_per_atom": 1.7, "centre_eV": -10.35, "lower_mark_eV": -12.7, "upper_mark_eV": -1.8}, "Sb 5p": {"electrons_per_atom": 3.0, "centre_eV": -6.08, "lower_mark_eV": -8.3, "upper_mark_eV": -2.4}}, "states_at_the_fermi_level_per_eV_per_atom": 0.44, "mean_states_per_eV_per_atom_in_ranges_from_the_fermi_level": {"−1.5 to 0 eV": 0.64, "−0.3 to 0 eV": 0.47, "0 to 0.3 eV": 0.39, "0 to 1.5 eV": 0.41}, "shares_at_the_fermi_level_percent": {"Pt 5d": 96, "Sb 5p": 2, "Al 3p": 1, "the rest": 1}, "states_at_the_fermi_level_per_eV_per_atom_of_its_element": {"Pt 5d": 0.57, "Al 3p": 0.025, "Sb 5s": 0.002, "Sb 5p": 0.082}}, "ground_state": {"method": "r²SCAN", "program": "our DFT code", "energy_above_hull_meV_per_atom": 28, "magnetic_order": "none"}, "notes_on_the_results": {"notes": ["Within 1.5 eV of the Fermi level the density of states, per eV and atom and averaged over about 0.1 eV, is highest (1.03) at the lower end of that range. Within 1.5 eV of the Fermi level it is lowest (0.21) at +0.40 eV."]}, "run_times": {"this_property": ["Our DFT code, r²SCAN single point with density of states (12 atoms, 243 k-points, 1,734-point k-mesh for the density of states): 21 s on 16 vCPUs (AMD EPYC)."]}}